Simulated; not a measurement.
{"formula": "LaBi2O4Br", "space_group": "P4/mmm", "property": "refractive index and optical absorption", "method": {"name": "r²SCAN by independent particles, moved to HSE06's gap, without excitons, local fields, phonons or spin–orbit coupling", "program": "dft", "known_error": "In our tests on 54 crystals with direct gaps over 1.2 eV, it missed the refractive index measured below the gap by 3% on average, while Abbe numbers were about a quarter too high, and absorption near the edge was often only half the measured."}, "notes": ["If p, d or f levels of Bi form a band edge, spin–orbit coupling mixes them, which can brighten a weak or forbidden transition, though not one that parity forbids, and can shrink the spread between polarisations. r²SCAN misplaces the f levels of La, so the transitions from or to them are unreliable.", "The onsets share the error of HSE06's gap. In our tests on 56 compounds of Tl, Pb or Bi, HSE06 without spin–orbit coupling missed the measured gap by 0.5 eV on average, and was usually too wide.", "The remaining notes are on the crystal's structure and ground state.", "The gap in r²SCAN is typically 20 to 30% too narrow, by our tests.", "With spin–orbit coupling a gap in r²SCAN is usually too narrow, so it needn't be nearer the real one than the gap without."], "caution": "Some of these results are doubtful; see the notes after them.", "values": {"refractive_index_at_long_wavelengths": 2.28, "electronic_permittivity": 5.2, "refractive_index_at_589_nm": 2.38, "refractive_index_at_589_nm_by_polarisation": {"across c": 2.44, "along c": 2.27}, "birefringence_at_long_wavelengths": 0.142, "birefringence_at_589_nm": 0.163, "abbe_number": null, "onset_of_direct_absorption_at_1_per_μm_eV": 3.12, "onset_above_band_gap_eV": 1.04, "onset_of_direct_absorption_at_10_per_μm_eV": 4.12, "direct_absorption_at_589_nm_per_μm": 0, "efficiency_of_an_ideal_solar_cell_0.5_μm_thick_by_direct_absorption_percent": 2.7}, "structure": {"cell": {"a": 3.974, "c": 9.403}, "sites": [["La", "1a", 0, 0, 0], ["Bi", "2h", 0.5, 0.5, 0.274], ["O", "4i", 0, 0.5, 0.1612], ["Br", "1b", 0, 0, 0.5]], "relaxed_in": "r²SCAN", "starting_structure": "a calculated one, made by putting other elements into a structure from the Materials Project or the Crystallography Open Database and relaxing it with the learned potential PET-OMat"}, "ground_state": {"method": "r²SCAN", "program": "dft", "energy_above_hull_meV_per_atom": 0, "magnetic_order": "none"}, "notes_on_the_results": {"notes": ["Every transition is moved up by 0.65 eV, which makes the least direct gap 2.87 eV, as in HSE06. The band gap in HSE06 is 2.08 eV, and without phonons nothing is absorbed between the two.", "The transition across r²SCAN's least direct gap, at Γ, is weak: its Kane energy 2|p|²/m is 0.47 eV, as a mean over polarisations (0.00 across c and 1.4 along c). The first transition at that point whose mean Kane energy is 1 eV or more lies 0.41 eV higher.", "Some polarisation reaches 1 per μm at 2.92 eV, and at 3.27 eV all of them do, a spread of 0.35 eV. By axis, it is first reached at 3.27 eV across c and 2.92 eV along c.", "Up to 10 eV, the mean ε₂, smoothed by 0.1 eV, has a peak of 9.6 at 6.7 eV.", "The mean index rises by 0.0871 from 656 to 486 nm, for an Abbe number of 15.9, which doesn't count, since with phonons the crystal would absorb some of that light across its indirect gap.", "Sunlight (AM1.5G) offers 12.9 mA/cm² above the band gap of 2.08 eV, of which a film 500 nm thick on a mirror, with no reflection at its front, absorbs 1.7 by direct transitions. With only the radiative loss of a perfect absorber with that gap, a film's efficiency would be 2.7%. With so indirect a gap a real film also absorbs with a phonon's help, as silicon does, and could be far more efficient.", "Spin–orbit coupling, which is left out, narrows the least direct gap by 0.20 eV, and may move the onsets by as much."]}, "run_times": {"this_property": ["HSE06 single point with band energies (8 atoms, 64 k-points, bands at 1 k-point): 7 s on 16 vCPUs (AMD EPYC).", "r²SCAN single point with independent-particle optics (8 atoms, 100 k-points, 50-point k-mesh for the optics, 78 bands, k·p interpolation between the k-points): 16 s on 4 vCPUs (AMD EPYC).", "r²SCAN single point with independent-particle optics (8 atoms, 100 k-points, 1 k-point for the optics, 26 empty bands): 5 s on 4 vCPUs (AMD EPYC).", "Together these used 3.3 vCPU-minutes."]}}